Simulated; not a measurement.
{"formula": "Hf2Mn3Ge", "space_group": "P6_3/mmc", "property": "Bader charges", "method": {"name": "r²SCAN, with Bader's analysis of the density", "program": "our DFT code", "known_error": "In our tests on over 100 crystals, our DFT code's and VASP's mean charges of an element differed by 0.01 e in the median, and by about 0.3 e at most, in perchlorates, where our DFT code's match a calculation with all the electrons."}, "notes": ["A Bader charge is not an oxidation state: in a salt it's usually smaller, and in an alloy it also counts how the atoms share the space.", "Our own script averages the atoms' charges, and gives any maximum of the density on a bond between two like atoms of a non-metal or metalloid to those atoms.", "Electrons between the atoms, as in an electride, count as an atom's unless the density has a maximum there.", "The values leave out spin–orbit coupling.", "The remaining notes are on the crystal's structure and ground state.", "A non-collinear magnetic order, of which none was calculated, may be lower.", "r²SCAN can give a metal moments that are too large, or that the real one lacks, and can choose the wrong order.", "r²SCAN's large moments on Mn made several metals' volumes over 5% too large in our tests."], "caution": "The crystal's structure or ground state is in some doubt; see the notes after the results.", "values": {"mean_charges_e": {"Hf": 1.17, "Mn": -0.37, "Ge": -1.23}, "mean_basin_volumes_Å3": {"Hf": 15.8, "Mn": 15.1, "Ge": 19.4}}, "structure": {"cell": {"a": 5.222, "c": 8.174}, "sites": [["Hf", "4f", "1/3", "2/3", 0.0565], ["Mn", "6h", 0.8282, 0.6564, 0.25], ["Ge", "2a", 0, 0, 0]], "relaxed_in": "r²SCAN", "starting_structure": "a calculated one from the Alexandria database"}, "ground_state": {"method": "r²SCAN", "program": "our DFT code", "energy_above_hull_meV_per_atom": 50, "magnetic_order": "antiferromagnetic"}, "notes_on_the_results": {"notes": ["The remaining notes are on the crystal's structure and ground state.", "In its magnetic order, a distortion strains the crystal by up to 0.2% and shifts atoms by up to 0.04 Å, which is averaged out in the structure that is given."]}, "run_times": {"this_property": ["Our DFT code, r²SCAN single point with Bader charges (24 atoms, 224 k-points, spin-polarised): 2.2 min on 16 vCPUs (Intel Xeon)."]}}